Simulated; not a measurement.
{"step": "CH3CHNCH3* → CH3CNCH3* + H*", "face": "Ni₂Al₃(10-11)", "about": "Part of a network of reactions for the thermal atomic layer deposition of Ni2Al3 on itself. The slab was cut from the crystal at rev-vdW-DF2's lattice (a = 4.023, c = 4.895 Å), and is 8.5 Å thick, with its lowest 56% of atoms held and Al outermost. In rev-vdW-DF2 it had the lowest surface energy of 27 endings of 9 low-index faces that aren't polar, each in its smallest cell, at chemical potentials midway between those of the film's equilibria with its two neighbouring solids. In rev-vdW-DF2's tests of this slab with Cl, CO and an adatom, a finer k-mesh than the energies' moved an energy of adsorption by up to 0.01 eV (0.9%), a wider cell (where the site was the same) by 0.01 eV (0.9%), and more held layers by 0.04 eV (2.9%), where the percentages are of those energies' mean size.", "method": "Plane-wave PAW DFT in our DFT code. rev-vdW-DF2 made the structures and vibrations, from starts that learned potentials proposed, and r²SCAN+rVV10, optB88-vdW and RPBE are single points on those structures. optB88-vdW is close kin to rev-vdW-DF2, so their agreement shows little, and RPBE has no dispersion, so it binds large fragments too weakly. A star marks what is adsorbed. Each fragment is alone in its cell on a clean face, where a film that grows is crowded and rough. Energies are electronic, with no zero-point energy unless they say so. The slab is Al60Ni30, with its lowest 50 atoms held, in a cell of 1.21 nm² by 25 Å, with a dipole correction. Its k-mesh is 2×2 shifted for structures and 3×3 for energies, which are extrapolated from a Gaussian smearing of 0.2 eV. Each energy had a search for lower electronic states. rev-vdW-DF2's also tested for a magnet, and the other methods have spin only where it found one. Wavenumbers are with the slab held still, so by the reduced mass the stretch of a bond to one of its atoms is too low, by up to about half where that atom is much the lighter. Reactants and products are each at their lowest found, and apart, from runs that aren't among those timed here. Free molecules and solids were relaxed in rev-vdW-DF2 too, in cells and meshes of their own, and each method has one cutoff for them and the slab. Atoms count as bonded within 1.22 times the sum of their covalent radii plus 0.1 Å, and hollows of different stacking aren't told apart.", "search": "The learned potential PET-MAD began 18 scans and 40 guesses with the bonds half made, and refined the lowest, which it also tried at 24 other places. Another learned potential climbed from 32 copies of the lowest tops. DFT tried 3 of the lowest paths, and a lower one may exist. Moves between sites and conformers are taken to be faster than the step. One calculator jumped between all these structures, which is the likely cause of any warning on its trajectory's energy.", "known_errors": ["Against 15 barriers of small molecules on Ru, Rh, Ir and NiAl, derived from measurements (three are those of functionals that match molecular beams, one of them RPBE), the mean absolute error was 0.41 eV (46% of the mean size) in rev-vdW-DF2, 0.50 (55%) in r²SCAN+rVV10, 0.35 (39%) in optB88-vdW and 0.16 (18%) in RPBE. On average rev-vdW-DF2 put the 7 from the gas 0.56 eV (77%) too low, the 5 splittings on the surface 0.29 eV (31%) too low and the 3 recombinations 0.28 eV (22%) too high. In rev-vdW-DF2, 29 differences between them of over 0.2 eV (0.87 on average) were 58% off, and 86% had the right sign. So rev-vdW-DF2 missed our pass mark (0.2 eV and 25%, with differences under 50% off and 85% right in sign). RPBE met it. Trends between faces are barely tested. No measured case had a halogen, a precursor or a large ligand, or was on Mo or a silicide.", "A random 162 steps were searched again on PET-MAD alone, about three times as hard and from another seed. In rev-vdW-DF2 its top was over 0.1 eV lower (about 14% of a typical barrier) in 24, and that much higher in 11. Only 10 of the lower ones were converged saddles that lead to the products, and those were at most 0.5 eV lower.", "As a test of the program alone, VASP made r²SCAN+rVV10 single points on the same structures for 1099 steps of smaller fragments without spin. Its barriers differed from our DFT code's by a mean 0.004 eV (0.6% of their mean size), and by at most 0.03."], "outcome": "The top is a saddle that was converged on DFT's forces, with a negative curvature along its mode. DFT relaxations from its two sides gave the structures before and after it. Those could stop at 0.05 eV/Å, so either may be a shelf and no true minimum.", "top_above_the_reactants_eV": {"rev-vdW-DF2": 0.57, "r²SCAN+rVV10": 0.58, "optB88-vdW": 0.57, "RPBE": 0.51, "range": "0.07 eV, 13% of their mean size (0.01 eV without RPBE)"}, "top_above_the_free_molecule_eV": {"rev-vdW-DF2": -1.73, "r²SCAN+rVV10": -1.84, "optB88-vdW": -1.82, "RPBE": -0.85, "range": "0.99 eV, 63% of their mean size (0.11 eV without RPBE)", "signs": "agree"}, "reaction_energy_eV": {"rev-vdW-DF2": 0.03, "r²SCAN+rVV10": -0.04, "optB88-vdW": -0.02, "RPBE": 0.2, "range": "0.24 eV, of values near zero (0.07 eV without RPBE)", "signs": "differ, but only by RPBE's"}, "rates": {"about": "By transition-state theory, at kT/h over the highest in free energy of the top and the two sides, with no tunnelling, diffusion or count of equivalent paths. Where two fragments meet, a constant is per site, and is to be multiplied by both coverages. The adsorbate's atoms vibrate harmonically on a rigid slab, with imaginary modes and those under 50 cm⁻¹ raised to that, which understates the entropy of what is loosely bound.", "°C": [200, 300, 400], "forward": {"rev-vdW-DF2_zero_point_change_to_the_top_eV": -0.15, "rev-vdW-DF2_prefactor_over_the_top_at_300_°C_per_s": "1.6e+13", "log10_rate_constant_per_s": {"rev-vdW-DF2": [8.6, 9.5, 10.1], "r²SCAN+rVV10": [8.6, 9.4, 10.1], "optB88-vdW": [8.7, 9.5, 10.1], "RPBE": [9.3, 10.0, 10.6], "range": [0.7, 0.6, 0.5], "range_without_RPBE": [0.1, 0.1, 0.0]}}, "backward": {"rev-vdW-DF2_zero_point_change_to_the_top_eV": -0.02, "rev-vdW-DF2_prefactor_over_the_top_at_300_°C_per_s": "2.0e+13", "log10_rate_constant_per_s": {"rev-vdW-DF2": [7.7, 8.7, 9.4], "r²SCAN+rVV10": [6.9, 8.0, 8.8], "optB88-vdW": [7.1, 8.2, 9.0], "RPBE": [10.2, 10.7, 11.2], "range": [3.3, 2.7, 2.4], "range_without_RPBE": [0.8, 0.7, 0.6]}}, "from_the_gas": {"about": "Of an ideal gas that is trapped at every collision, and then either leaves or takes this step, on 15 sites a nm².", "collisions_per_site_and_s_at_10_Pa": [11000.0, 9700.0, 9000.0], "log10_chance_per_collision": {"rev-vdW-DF2": [0.0, 0.0, 0.0], "r²SCAN+rVV10": [0.0, 0.0, 0.0], "optB88-vdW": [0.0, 0.0, 0.0], "RPBE": [0.0, 0.0, 0.0], "range": [0.0, 0.0, 0.0], "range_without_RPBE": [0.0, 0.0, 0.0]}}}, "in_rev-vdW-DF2": {"apart": {"CH3CHNCH3*": "C to 1 Al; N to 2 Al", "CH3CNCH3*": "C to 2 Al; N to 2 Al", "H*": "H to 1 Al"}, "along_the_path": {"before": {"eV_against_the_top_on_the_structures_mesh": -0.53, "parting_C5–H6_Å": 1.11, "bonded": "C to 1 Al; N to 2 Al"}, "top": {"eV_against_the_top_on_the_structures_mesh": 0.0, "parting_C5–H6_Å": 1.55, "bonded": "C to 1 Al; H to 1 Al; N to 1 Al"}, "after": {"eV_against_the_top_on_the_structures_mesh": -0.38, "parting_C5–H6_Å": 2.88, "bonded": "C to 1 Al; H to 1 Al; N to 1 Al"}}, "at_the_top": {"bonds_to_the_slab_Å": {"C5–Al(s)": [2.04], "H6–Al(s)": [1.78], "N7–Al(s)": [1.92]}, "own_bonds_Å": {"C1–C5": 1.51, "C5–N7": 1.36, "N7–C8": 1.46}, "bader_charge_e": -1.53, "bader_charges_e": {"C1": 0.02, "C5": -0.06, "N7": -1.37, "C8": 0.32}, "work_function_eV": {"clean": 3.87, "with_it": 3.6}, "largest_move_of_a_slab_atom_Å": 0.28, "wavenumbers_cm-1": "715i 83 124 139 168 223 234 263 289 355 495 636 848 898 954 1028 1073 1078 1162 1214 1340 1363 1400 1418 1428 1434 1451 2894 2915 2955 2974 2997 3007", "structure_Å": "C1 0.00 0.00 3.27; H2 0.53 -0.95 3.12; H3 -1.02 -0.23 3.63; H4 0.52 0.57 4.06; C5 -0.12 0.74 1.96; H6 1.41 0.79 1.65; N7 -0.63 2.00 1.95; C8 -0.59 2.82 3.16; H9 0.44 2.97 3.52; H10 -1.02 3.81 2.94; H11 -1.17 2.36 3.98; Al(s) -0.42 -0.15 0.15; Al(s) 2.35 0.74 0.15; Al(s) -1.00 2.68 0.19"}}, "notes": ["No barrier was sought between the gas and its adsorbed state."], "run_times": ["a search for a fragment's poses with the learned potential PET-MAD (101 atoms): 710 s on 16 vCPUs (AMD EPYC).", "a search for a step's saddles with the learned potential PET-MAD (101 atoms): 552 s on 16 vCPUs (Intel Xeon).", "rev-vdW-DF2 search for a saddle and its ends in our DFT code, with the learned potential PET-MAD choosing the steps (101 atoms): 1,106 s on 16 vCPUs (Intel Xeon).", "rev-vdW-DF2 relaxation of a slab in our DFT code (90 atoms): 31 s on 16 vCPUs (AMD EPYC).", "rev-vdW-DF2 single point on a slab in our DFT code, with a search for lower electronic states, 3 runs (90 to 101 atoms): 43 to 650 s each on 16 vCPUs (AMD EPYC, Intel Xeon).", "r²SCAN+rVV10 single point on a slab in our DFT code, with a search for lower electronic states, 2 runs (90 to 101 atoms): 135 to 138 s each on 16 vCPUs (AMD EPYC).", "optB88-vdW single point on a slab in our DFT code, with a search for lower electronic states, 2 runs (90 to 101 atoms): 32 to 64 s each on 16 vCPUs (AMD EPYC, Intel Xeon).", "RPBE single point on a slab in our DFT code, with a search for lower electronic states, 2 runs (90 to 101 atoms): 42 to 44 s each on 16 vCPUs (AMD EPYC).", "searches for saddles and their ends with a learned potential, and not DFT (101 atoms): 25 s on one shared H100.", "rev-vdW-DF2 force constants of an adsorbate by finite differences in our DFT code, 2 runs (101 atoms): 762 to 793 s each on 16 vCPUs (AMD EPYC, Intel Xeon)."]}